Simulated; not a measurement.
{"formula": "Y3Ni3Ga", "space_group": "Cmcm", "property": "electric field gradients and quadrupole couplings", "method": {"name": "r²SCAN", "program": "our DFT code", "known_error": "In our tests on 74 crystals, 83 quadrupole couplings of various elements lay typically 10% from the measured ones, and within 25% four times in five, though small ones can be far off."}, "notes": ["The gradients are for atoms at rest. Vzz is the tensor's principal value of largest size. A coupling is the size of eQVzz/h, for the isotope's tabulated quadrupole moment Q (Stone, IAEA, INDC(NDS)-0833, 2021). A site's number counts its element's sites in the structure's order."], "caution": "Some of these results are doubtful; see the notes after them.", "structure": {"cell": {"a": 4.097, "b": 9.845, "c": 13.116}, "sites": [["Y", "4c", 0, 0.0026, 0.25], ["Y", "8f", 0, 0.2866, 0.1035], ["Ni", "4c", 0, 0.7023, 0.25], ["Ni", "8f", 0, 0.4238, 0.5888], ["Ga", "4a", 0, 0, 0]], "relaxed_in": "r²SCAN", "starting_structure": "a calculated one from the Alexandria database"}, "values": {"sites": {"Y1": {"Vzz_1e21_V_per_m2": 2.6, "asymmetry": 0.85}, "Y2": {"Vzz_1e21_V_per_m2": 6.01, "asymmetry": 0.19}, "Ni1": {"Vzz_1e21_V_per_m2": -3.77, "asymmetry": 0.11, "isotope": "61Ni", "quadrupole_coupling_size_MHz": 14.8, "highest_NQR_line_MHz": 7.39}, "Ni2": {"Vzz_1e21_V_per_m2": 4.35, "asymmetry": 0.4, "isotope": "61Ni", "quadrupole_coupling_size_MHz": 17.0, "highest_NQR_line_MHz": 8.74}, "Ga": {"Vzz_1e21_V_per_m2": 5.26, "asymmetry": 0.78, "Vzz_axis": "at 84° to its shortest bond (to Ni)", "isotope": "69Ga", "quadrupole_coupling_size_MHz": 21.7, "highest_NQR_line_MHz": 11.9}}}, "ground_state": {"method": "r²SCAN", "program": "our DFT code", "energy_above_hull_meV_per_atom": 10, "magnetic_order": "none"}, "notes_on_the_results": {"notes": ["By Löwdin's projections, Ga's p orbital along the axis of Vzz holds 0.93 electrons, and the two across it 0.93 each on average. These counts move charge from anions to cations, so they compare only between sites with like neighbours, and to about 0.03 electron. In our tests an imbalance of under 0.2 electron followed the gradient poorly.", "The gradient at Ni1 and Ni2 is less sure than the known error says. In our repeats of gradients over 0.3 × 10²¹ V/m² that passed our other checks, our DFT code's and VASP's sizes differed by over a quarter at 17 of 48 sites of Ni and 12 of 44 of Ir, against 4% of all others.", "At Y1, Y2, Ni1 and Ni2, a coarser mesh of k-points may change the gradient by up to a quarter, or by 0.04 × 10²¹ V/m² where it is small.", "Where the asymmetry is near 1, Vzz's sign and axis say little."]}, "run_times": {"this_property": ["Our DFT code, r²SCAN single point with electric field gradients, 2 runs (14 atoms): 18 s (384 k-points) and 38 s (768 k-points) on 16 vCPUs.", "Our DFT code, r²SCAN single point (14 atoms, 384 k-points): 25 s on 16 vCPUs (AMD EPYC).", "Together these used 22 vCPU-minutes."]}}